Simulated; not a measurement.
{"formula": "YCrW2O8", "space_group": "P2/c", "property": "band gap and magnetic moments under pressure", "method": {"name": "r²SCAN+U (U = 1 eV on Cr and 3 eV on W), from cells of slightly less and more volume with the shape and atoms relaxed, at 0 K", "program": "dft", "known_error": "In our tests of r²SCAN on nine mostly stiff crystals without moments, the gap's dE/d ln V was on average 1.0 eV from the measured one and its dE/dP 7 meV per GPa, though a soft crystal's error per GPa can be many times that, and those tests say nothing of a magnet's slopes."}, "notes": ["The slopes leave out spin–orbit coupling, which can change them.", "The remaining notes are on the crystal's structure and ground state.", "The gap in r²SCAN+U may be too narrow, but a U on Mo or W can also open a gap in a crystal that is really a metal.", "The magnetic orders were compared without spin–orbit coupling, which is strong on W, and can change which is lowest.", "r²SCAN+U can choose the wrong magnetic order, or give one to a crystal that really has none."], "caution": "Some of these results are doubtful; see the notes after them.", "values": {"gap_slope_with_pressure_meV_per_GPa": null, "gap_slope_with_log_volume_eV": null, "least_direct_gap_slope_with_log_volume_eV": -3.86, "log_moment_slope_with_log_volume": 0.27, "hydrostatic_bulk_modulus_GPa": 174}, "structure": {"cell": {"a": 5.201, "b": 5.598, "c": 10.793, "beta": 116.23}, "sites": [["Y", "2e", 0, 0.1704, 0.25], ["Cr", "2f", 0.5, 0.8261, 0.25], ["W", "4g", 0.2441, 0.3333, 0.9965], ["O", "4g", 0.1765, 0.3992, 0.616], ["O", "4g", 0.2555, 0.1082, 0.1252], ["O", "4g", 0.2773, 0.1474, 0.8565], ["O", "4g", 0.3288, 0.3802, 0.4083]], "relaxed_in": "r²SCAN+U (U = 1 eV on Cr and 3 eV on W)", "starting_structure": "a calculated one from the Materials Project"}, "ground_state": {"method": "r²SCAN+U", "program": "dft", "energy_above_hull_meV_per_atom": 82, "band_gap_eV": 0.71, "band_gap_with_spin_orbit_eV": 0.73, "magnetic_order": "ferromagnetic"}, "notes_on_the_results": {"notes": ["With 2% less and more volume (steps of 0.02 in ln V), and the shape and atoms relaxed, in the same magnetic order, the pressure changes by +3.56 and −3.40 GPa, which is a bulk modulus of 174 GPa. Each 1% of volume changes a by 0.33%, b by 0.56% and c by 0.18%, and the angles too.", "The r²SCAN+U gap changes by +52 meV when squeezed and by −61 meV when stretched. Those make no single slope. The squeezed side alone gives a dE/d ln V of −2.58 eV and the stretched side −3.04, and neither counts as a result.", "The least direct gap changes by +75 meV when squeezed and by −79 meV when stretched, so its dE/d ln V is −3.86 eV and its dE/dP is 22.2 meV per GPa.", "The integral of the spin density's size, which is 0.44 μB per atom, changes by −0.49% when squeezed and by +0.58% when stretched, so d ln m/d ln V is 0.27. The net moment doesn't change.", "The remaining notes are on the crystal's structure and ground state.", "A U works against bonds between atoms of Mo or W, and favours moments in their place. In this crystal, atoms of Mo or W have moments, and their polyhedra share edges or faces. Not all such neighbours really bond. But if these do, their moments, their couplings and the gap may be false, and a form with shorter bonds may be more stable. An oxide may also seem much more stable than it is: of 36 with such moments, the U lowered the energy above the hull in 28, and by over 100 meV per atom in 11."]}, "run_times": {"this_property": ["r²SCAN+U relaxation in a fixed cell, 9 runs (24 atoms, 144 k-points, spin-polarised): from 32 s (2 steps) to 2.6 min (6 steps) on 16 vCPUs, summing to 13 min.", "r²SCAN+U single point with band energies, 3 runs (24 atoms, 144 k-points, spin-polarised): from 40 s (bands at 47 k-points) to 63 s (bands at 48 k-points) on 16 vCPUs (Intel Xeon), summing to 2.5 min.", "Together these used 4.2 vCPU-hours."]}}